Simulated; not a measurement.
{"formula": "CoPt5Sb", "space_group": "P4/mmm", "property": "altermagnetism and spin splitting", "method": {"name": "r²SCAN", "program": "dft", "known_error": "Its classing of a given order agreed with a second analysis for all 137 antiferromagnets in our tests, so it is as sure as the calculated order and structure."}, "notes": ["In the calculated order, spins are opposed in half of the Co–Co pairs at 3.91 Å and in all at 5.52 Å. The real crystal's pattern can be another.", "The values leave out spin–orbit coupling.", "The remaining notes are on the crystal's structure and ground state.", "r²SCAN puts the magnetic metals Cr, Fe and Co too low in energy beside many of their compounds, so one that has been made can seem unstable, most of all where that element is among its competing phases.", "r²SCAN can give a metal moments that are too large, or that the real one lacks, and can choose the wrong order."], "structure": {"cell": {"a": 3.905, "c": 7.613}, "sites": [["Co", "1a", 0, 0, 0], ["Pt", "1c", 0.5, 0.5, 0], ["Pt", "4i", 0, 0.5, 0.2548], ["Sb", "1d", 0.5, 0.5, 0.5]], "relaxed_in": "r²SCAN", "starting_structure": "a calculated one from the Alexandria database"}, "values": {"is_altermagnet": false, "largest_spin_moment_within_a_sphere_μB": 2.39}, "ground_state": {"method": "r²SCAN", "program": "dft", "energy_above_hull_meV_per_atom": 4, "magnetic_order": "antiferromagnetic"}, "notes_on_the_results": {"notes": ["It isn't an altermagnet, since a translation takes one spin's atoms to the other's, which makes the two spins' bands the same at every k-point. None of the orders that were searched is one."]}}